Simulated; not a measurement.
{"formula": "C14H11IN2S", "space_group": "P-1", "property": "relaxed structure and formation energy", "method": {"name": "r²SCAN+rVV10", "program": "dft", "known_error": "On molecular and organic crystals with hydrogen in our tests, none with a Hubbard U, it put 14 formation energies 0.1 eV per atom below their measured enthalpies, and made volumes 5% too small, on average. Its competing phases and elements may have used any of our builds. Put on one zero, their energies agreed within 0.13 meV per atom in nine of ten, but about one magnetic run in fifty ended in another state."}, "notes": ["The values with spin–orbit coupling rest on a further run, with no atom moved. All the others leave it out.", "The hull is built from a list of measured and predicted phases of these elements, in the same method. Most of those were relaxed by a learned potential and then loosely by DFT, which in a few left the potential's cell as it was.", "The formation energy leaves out zero-point energy, which matters with so much hydrogen.", "The cohesive energy is relative to free atoms, and not to free molecules.", "An organic compound can lie far above the hull and still keep, since its bonds change only over high barriers.", "The groups are judged by their atoms' distances, and leave out bonds to metals.", "A label such as C1 counts that element's sites, in the structure's order.", "The formation energy is relative to graphite, H₂ molecules, N₂ molecules, orthorhombic S₈ and solid I₂.", "Our list of phases has no other structure of this formula, so none was compared.", "In a crystal of molecules, the gap in r²SCAN+rVV10 was typically 35 to 45% narrower than by G₀W₀ in our tests."], "structure": {"cell": {"a": 7.645, "b": 8.108, "c": 11.041, "alpha": 92, "beta": 95.41, "gamma": 109.53}, "sites": [["C", "2i", 0.0266, 0.2113, 0.3668], ["C", "2i", 0.0185, 0.783, 0.8523], ["C", "2i", 0.0184, 0.7128, 0.2017], ["C", "2i", 0.0797, 0.2902, 0.26], ["C", "2i", 0.1263, 0.943, 0.6393], ["C", "2i", 0.1721, 0.9383, 0.8593], ["C", "2i", 0.2246, 0.017, 0.7513], ["C", "2i", 0.2717, 0.0273, 0.9756], ["C", "2i", 0.2886, 0.9591, 0.0892], ["C", "2i", 0.4056, 0.5701, 0.7218], ["C", "2i", 0.4334, 0.2504, 0.098], ["C", "2i", 0.4414, 0.1177, 0.2896], ["C", "2i", 0.4575, 0.7209, 0.655], ["C", "2i", 0.4611, 0.5844, 0.8447], ["H", "2i", 0.0269, 0.2785, 0.0653], ["H", "2i", 0.0227, 0.4208, 0.7696], ["H", "2i", 0.0399, 0.805, 0.2805], ["H", "2i", 0.0901, 0.2748, 0.8652], ["H", "2i", 0.1043, 0.2701, 0.454], ["H", "2i", 0.17, 1.0053, 0.5566], ["H", "2i", 0.2012, 0.4082, 0.2636], ["H", "2i", 0.3434, 0.1376, 0.757], ["H", "2i", 0.3246, 0.4437, 0.6759], ["H", "2i", 0.3986, -0.0024, 0.3356], ["H", "2i", 0.4258, 0.4695, 0.8974], ["N", "2i", 0.3612, 0.2041, 0.9825], ["N", "2i", 0.391, 0.1048, 0.1673], ["S", "2i", 0.2349, 0.7468, 0.1345], ["I", "2i", 0.3838, 0.6993, 0.4664]], "relaxed_in": "r²SCAN+rVV10", "before_relaxation": {"source": "a measured one from the Crystallography Open Database", "space_group": "P-1", "cell": {"a": 7.98, "b": 8.216, "c": 11.264, "alpha": 91.83, "beta": 96.6, "gamma": 110.96}, "sites": [["C", "2i", 0.0176, 0.2031, 0.3623], ["C", "2i", 0.0219, 0.7919, 0.8523], ["C", "2i", 0.0231, 0.7176, 0.1931], ["C", "2i", 0.0732, 0.2809, 0.2594], ["C", "2i", 0.1344, 0.9468, 0.6461], ["C", "2i", 0.1765, 0.944, 0.8617], ["C", "2i", 0.2305, 0.021, 0.7579], ["C", "2i", 0.2746, 0.0322, 0.9788], ["C", "2i", 0.2908, 0.964, 0.0885], ["C", "2i", 0.4067, 0.5681, 0.7188], ["C", "2i", 0.4349, 0.2532, 0.101], ["C", "2i", 0.444, 0.1201, 0.2884], ["C", "2i", 0.4572, 0.7207, 0.655], ["C", "2i", 0.4614, 0.5807, 0.8389], ["H", "2i", 0.0173, 0.2606, 0.0789], ["H", "2i", 0.017, 0.3943, 0.7742], ["H", "2i", 0.0433, 0.808, 0.2552], ["H", "2i", 0.0678, 0.2785, 0.8693], ["H", "2i", 0.0826, 0.2518, 0.4368], ["H", "2i", 0.173, 0.9987, 0.577], ["H", "2i", 0.1752, 0.3828, 0.2652], ["H", "2i", 0.3319, 0.1234, 0.7629], ["H", "2i", 0.3368, 0.46, 0.6788], ["H", "2i", 0.4113, 0.0209, 0.3311], ["H", "2i", 0.4308, 0.4811, 0.8812], ["N", "2i", 0.3636, 0.2102, 0.988], ["N", "2i", 0.3931, 0.108, 0.1675], ["S", "2i", 0.2334, 0.7512, 0.1314], ["I", "2i", 0.3825, 0.6998, 0.4703]]}}, "values": {"formation_energy_eV_per_atom": 0.039, "energy_above_hull_meV_per_atom": 249, "cohesive_energy_eV_per_atom": 5.06, "band_gap_eV": 2.7, "gap_is_direct": false, "least_direct_gap_eV": 2.78, "density_g_per_cm3": 1.9, "volume_Å3_per_atom": 11.04, "magnetic_order": "none", "formation_energy_with_spin_orbit_eV_per_atom": 0.04, "band_gap_with_spin_orbit_eV": 2.7, "least_direct_gap_with_spin_orbit_eV": 2.77, "covalent_groups_of_non_metals_per_formula_unit": {"C14H11IN2S": 1}, "dimensions_of_bonding": 0, "is_polar": false, "nearest_neighbours_Å": {"C–H": 1.08, "C–N": 1.33, "C–C": 1.36, "C–S": 1.73, "C–I": 2.09}, "neighbours": {"C1, C2, C4, C5, C7, C10 and C14": "1 H at 1.08 to 1.09 Å and 2 C at 1.37 to 1.41 Å (C–C–C 119 to 121°)", "C3": "3 H at 1.09 Å and 1 S at 1.82 Å", "C6": "3 C (2 at 1.40 and 1 at 1.46 Å)", "C8": "1 N at 1.36 Å and 2 C at 1.40 and 1.46 Å", "C9": "1 N at 1.39 Å, 1 C at 1.40 Å (N–C–C 104°) and 1 S at 1.73 Å", "C11": "2 N at 1.33 and 1.39 Å and 1 C at 1.40 Å", "C12": "1 H at 1.08 Å, 1 N at 1.36 Å and 1 C at 1.36 Å (N–C–C 118°)", "C13": "2 C at 1.36 and 1.41 Å (121° apart) and 1 I at 2.09 Å", "H1, H2, H3, H4, H5, H6, H7, H8, H9, H10 and H11": "1 C at 1.08 to 1.09 Å", "N1": "2 C at 1.33 and 1.36 Å (106° apart)", "N2": "3 C (1 at 1.36 and 2 at 1.39 Å)", "S": "2 C at 1.73 and 1.82 Å (103° apart)", "I": "1 C at 2.09 Å"}, "lowest_mixture_of_other_formulas": [{"formula": "C", "share_of_atoms": 0.457}, {"formula": "NH4I", "space_group": "P4/nmm", "share_of_atoms": 0.207, "formation_energy_eV_per_atom": -0.499, "structure_is_from": "the Materials Project"}, {"formula": "(NH4)2S", "space_group": "Fm-3m", "share_of_atoms": 0.142, "formation_energy_eV_per_atom": -0.377, "structure_is_from": "OQMD"}, {"formula": "CH4", "space_group": "I-43m", "share_of_atoms": 0.129, "formation_energy_eV_per_atom": -0.258, "structure_is_from": "the Materials Project"}, {"formula": "(NH4)2S5", "space_group": "P2_1/c", "share_of_atoms": 0.065, "formation_energy_eV_per_atom": -0.3, "structure_is_from": "the Materials Project"}], "energy_above_that_mixture_meV_per_atom": 249}, "measured": ["Measured at 298 K: a = 7.980 Å, b = 8.216 Å, c = 11.264 Å, α = 91.83°, β = 96.60° and γ = 110.96° (Liu et al., Organic & biomolecular chemistry, 2015; COD 7154599). The relaxed volume is 6.2% smaller. In the measured cell, the relaxed fractional coordinates put every atom but H within 0.12 Å of its measured place, and every H within 0.29 Å. A measured place of H is often rough, above all where it was found with X-rays, which hardly see H and put it too near the atom that it is bonded to."], "notes_on_the_results": {"notes": ["DFT reaches this structure both by itself and after a learned potential has taken the relaxation's first steps. No distortion of lower symmetry was looked for, except any that an order of spins or orbitals brings, so the crystal may be unstable against one.", "Its volume ends 6% smaller than in the measured structure from which it began. The calculation leaves out thermal and zero-point expansion.", "The strongest bonds, judged by their lengths, form separate C₁₄H₁₁N₂SI groups, and the shortest contact between those is H–N at 2.30 Å. Between atoms other than H it is C–C at 3.16 Å.", "No moments survive from a start with parallel spins.", "The band gap is indirect, from the zone-boundary point k = (−0.5, 0.5, 0.5) to the zone-boundary point k = (0.5, 0, 0). The least direct gap lies at the zone-boundary point k = (−0.5, 0.5, 0.5). Here k is in the reciprocal axes of the conventional cell."]}, "run_times": {"relaxation_and_ground_state": ["The learned potential PET-MAD, first guess at the structure, which DFT may not use (58 atoms): 55 s on 4 vCPUs (AMD EPYC).", "r²SCAN+rVV10 single point, 3 runs (58 atoms): from 5 s (12 k-points) to 25 s (18 k-points, spin-polarised) on 16 vCPUs, summing to 42 s.", "r²SCAN+rVV10 relaxation, 5 runs (58 atoms): from 10 s (18 k-points, 2 steps) to 69 s (75 k-points, 2 steps) on 16 vCPUs, summing to 3.6 min.", "r²SCAN+rVV10 single point with band energies, 3 runs (58 atoms, 18 k-points): from 10 s (bands at 15 k-points) to 26 s (bands at 60 k-points) on 16 vCPUs (AMD EPYC), summing to 57 s.", "r²SCAN+rVV10+SOC single point with band energies (58 atoms, 12 k-points, bands at 13 k-points): 21 s on 16 vCPUs (AMD EPYC).", "Together these used 93 vCPU-minutes."]}}